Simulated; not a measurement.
{"formula": "CaGe2O5", "space_group": "C2/c", "property": "refractive index and optical absorption", "method": {"name": "r²SCAN by independent particles, moved to HSE06's gap, without excitons, local fields, phonons or spin–orbit coupling", "program": "dft", "known_error": "In our tests on 54 crystals with direct gaps over 1.2 eV, it missed the refractive index measured below the gap by 3% on average, while Abbe numbers were about a quarter too high, and absorption near the edge was often only half the measured."}, "notes": ["The remaining notes are on the crystal's structure and ground state.", "A measured crystal that otherwise matches it is reported with a distortion to a lower symmetry, which the calculated one lacks.", "The gap in r²SCAN is typically 20 to 30% too narrow, by our tests."], "values": {"refractive_index_at_long_wavelengths": 1.82, "electronic_permittivity": 3.32, "refractive_index_at_589_nm": 1.85, "refractive_index_at_589_nm_by_polarisation": {"along a": 1.82, "perpendicular to the ab plane": 1.85, "along b": 1.86}, "birefringence_at_long_wavelengths": 0.041, "birefringence_at_589_nm": 0.041, "abbe_number": 50, "onset_of_direct_absorption_at_1_per_μm_eV": 5.06, "onset_above_band_gap_eV": 0.43, "onset_of_direct_absorption_at_10_per_μm_eV": 5.97, "direct_absorption_at_589_nm_per_μm": 0, "efficiency_of_an_ideal_solar_cell_0.5_μm_thick_by_direct_absorption_percent": 0.0}, "structure": {"cell": {"a": 6.559, "b": 8.786, "c": 6.887, "beta": 113.22}, "sites": [["Ca", "4e", 0, 0.3291, 0.25], ["Ge", "4a", 0, 0, 0], ["Ge", "4e", 0, 0.685, 0.25], ["O", "4e", 0, 0.0689, 0.25], ["O", "8f", 0.1055, 0.2019, 0.6017], ["O", "8f", 0.1934, 0.44, 0.9266]], "relaxed_in": "r²SCAN", "starting_structure": "a calculated one from the Materials Project"}, "ground_state": {"method": "r²SCAN", "program": "dft", "energy_above_hull_meV_per_atom": 0, "magnetic_order": "none"}, "notes_on_the_results": {"notes": ["Every transition is moved up by 1.16 eV, which makes the least direct gap 4.65 eV, as in HSE06. The band gap in HSE06 is 4.63 eV, and without phonons nothing is absorbed between the two.", "The transition across r²SCAN's least direct gap, at Γ, is forbidden or nearly so: its Kane energy 2|p|²/m is under 0.01 eV. The first transition at that point whose mean Kane energy is 1 eV or more lies 0.36 eV higher.", "Direct absorption that is under 1 per μm, but can still matter in a thick piece, begins at the least direct gap of 4.65 eV.", "Some polarisation reaches 1 per μm at 5.02 eV, and at 5.49 eV all of them do, a spread of 0.48 eV.", "Up to 12 eV, the mean ε₂, smoothed, has peaks of 3.1 at 9.0 eV and 4.4 at 10.8 eV.", "The onsets share the error of HSE06's gap. In our tests on crystals other than halides to which it gave 4 to 6 eV, HSE06 missed 14 measured band gaps by 0.4 eV on average, nearly always too narrow, and 28 edges of absorption by as much, either way."]}, "run_times": {"this_property": ["HSE06 single point with band energies (16 atoms, 30 k-points, bands at 1 k-point): 42 s on 16 vCPUs (Intel Xeon).", "r²SCAN single point with independent-particle optics, 2 runs (16 atoms, 100 k-points): 19 s (1 k-point for the optics, 34 empty bands) and 10 min (53 empty bands) on 4 vCPUs (AMD EPYC).", "Together these used 53 vCPU-minutes."]}}